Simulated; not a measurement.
{"formula": "CaNi2P2", "space_group": "P-3m1", "property": "band gap", "method": {"name": "HSE06, without phonons or spin–orbit coupling", "program": "dft", "known_error": "In our tests HSE06 closed several narrow gaps, of up to 0.3 eV, and an optical one of 0.75 eV. A zero can also be false where the real crystal has a lower symmetry."}, "caution": "The crystal's structure or ground state is in some doubt; see the notes after the results.", "structure": {"cell": {"a": 3.759, "c": 6.555}, "sites": [["Ca", "1a", 0, 0, 0], ["Ni", "2d", "1/3", "2/3", 0.3751], ["P", "2d", "1/3", "2/3", 0.7087]], "relaxed_in": "r²SCAN", "starting_structure": "a calculated one from the Alexandria database"}, "values": {"band_gap_eV": 0.0}, "ground_state": {"method": "r²SCAN", "program": "dft", "energy_above_hull_meV_per_atom": 80, "band_gap_eV": 0.0, "magnetic_order": "none"}, "notes_on_the_results": {"notes": ["The remaining notes are on the crystal's structure and ground state.", "The crystal lies 80 meV per atom above another structure of this formula, one from the Materials Project in space group I4/mmm."]}, "run_times": {"this_property": ["HSE06 single point with band energies (5 atoms, 196 k-points, bands at 5 k-points): 28 s on 16 vCPUs (Intel Xeon)."]}}